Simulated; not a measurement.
{"formula": "ScPuO3", "space_group": "Pnma", "property": "magnetic ground state among collinear orders", "method": {"name": "r²SCAN", "program": "dft", "known_error": "On compounds of Ce, Yb and the actinides in our tests, it told rightly whether a magnet has a net moment or is an antiferromagnet in 29 of 41, and gave moments to 30 of 43 that have no magnetic order."}, "notes": ["The moments are spins alone, and a site's is that within a sphere whose radius is about 0.4 of its atom's shortest bond.", "The values with spin–orbit coupling rest on a further run, with no atom moved and the spins started along c. All the others leave it out. A small change in an actinide's spin doesn't show that the coupling matters little.", "A partly filled 5f shell has several states in r²SCAN, and a calculation can end in one that is up to 0.1 eV per atom above the lowest, with another gap and another ranking of the magnetic orders.", "The moments on plutonium are the spins alone, without the orbital moment, which opposes the spin and is usually as large or larger. The real moments on plutonium, and their order, may be quite different, or they may vanish. With five 5f electrons plutonium's real moment is about 1 μB at most, and with six it is zero, so a larger spin here doesn't mean a larger real moment.", "r²SCAN puts the filled 5f levels of plutonium too high and the empty ones too low, so the real gap may be much wider than r²SCAN's, as it was by 1.5 to 2 eV in our tests of three dioxides."], "caution": "Some of these results are doubtful; see the notes after them.", "values": {"magnetic_order": "ferromagnetic", "kind_of_order_is_decided_in_this_method": false, "net_moment_μB_per_formula_unit": 5.0, "magnetisation_T": 0.9, "site_moments_μB": {"Pu": 4.36}, "with_spin_orbit": {"sizes_of_spin_moments_μB": {"Pu": 4.19}, "net_spin_moment_μB_per_formula_unit": 4.85}, "without_it_on_the_same_k_points": {"sizes_of_spin_moments_μB": {"Pu": 4.36}, "net_spin_moment_μB_per_formula_unit": 5.0}, "list_of_orders": [{"order": "parallel spins", "energy_meV_per_magnetic_atom": 0}, {"order": "spins opposed in none of the Pu–Pu pairs at 3.96 Å, half at 4.01 Å, all at 4.09 Å and half at 5.39 Å", "energy_meV_per_magnetic_atom": 0.8}, {"order": "spins opposed in all of the Pu–Pu pairs at 3.96 Å, all at 4.01 Å, all at 4.09 Å and none at 5.39 Å", "energy_meV_per_magnetic_atom": 0.9}, {"order": "spins opposed in half of the Pu–Pu pairs at 3.96 Å, none at 4.01 Å, half at 4.09 Å and half at 5.39 Å", "energy_meV_per_magnetic_atom": 1.0}, {"order": "spins opposed in all of the Pu–Pu pairs at 3.96 Å, none at 4.01 Å, all at 4.09 Å and all at 5.39 Å", "energy_meV_per_magnetic_atom": 1.2}]}, "structure": {"cell": {"a": 5.786, "b": 7.945, "c": 5.606}, "sites": [["Sc", "4a", 0, 0, 0], ["Pu", "4c", 0.0495, 0.25, 0.4918], ["O", "4c", 0.4616, 0.25, 0.6048], ["O", "8d", 0.1903, 0.551, 0.6891]], "relaxed_in": "r²SCAN", "starting_structure": "a calculated one from the Open Quantum Materials Database"}, "ground_state": {"method": "r²SCAN", "program": "dft", "energy_above_hull_meV_per_atom": 10}, "notes_on_the_results": {"notes": ["By their coarse meshes of k-points, the list's energies can be several meV off.", "The magnetic order is undecided, since the lowest states are too close to rank with confidence. One of them has opposed spins and no net moment, and the values are for another. The pairs that O bridges at over 140° are Pu–O–Pu at 5.39 Å (155°).", "This is the lowest state found from 16 collinear starts. The list's distances and energies, per Pu, are from rougher runs with fewer k-points, on the structure relaxed from parallel spins. With the full k-points, and relaxed only where that promised a gain, the best other state of short period (spins opposed in all of the pairs at 3.96 Å, all at 4.01 Å, all at 4.09 Å and none at 5.39 Å) lies 0.8 meV per Pu higher. An order that turns over less often, as with two layers up and two down, or unevenly, as with one spin in four, lies closer to parallel spins, at +0.7 meV per Pu with the full k-points, but isn't counted as the best other state. The gap depends on the order: in r²SCAN and on the same k-points, another state, with opposed spins and no net moment, has a gap that is 0.20 eV wider. In the rougher runs, an opposed order at +0.9 meV per Pu has a gap in r²SCAN that is 0.26 eV wider than parallel spins'. The list leaves out further states, from +1.0 up."]}}